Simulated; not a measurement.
{"formula": "Cs2U2W2O13", "space_group": "P-1", "property": "orbital make-up of the electronic states", "method": {"name": "r²SCAN, with Löwdin's projections of the states", "program": "our DFT code", "known_error": "In our tests on 61 crystals, our DFT code and VASP agreed within 0.05 eV on a centre and 1 point on a share nine times in ten, but another choice of orbitals often changes a share by 10 to 60% of itself, and typically moves a centre by 0.1 eV, or by 0.3 for an early metal's d and 0.7 for a metal's p."}, "notes": ["Our DFT code projects the states on free atoms' orbitals, made orthogonal by Löwdin's method, and our own script averages over energy, so counts and shares are approximate.", "A shell's centre is the mean energy of the middle 80% of its filled states, over all its element's atoms, and its marks are the means around their 10% and 90% points. Its count includes its share of the bonds, so a formally empty shell has one too.", "What a shell has below the lowest energy that is counted, as in the 2s bands of N, O and F, is left out, so its count can be short.", "Energies are from the valence-band top, and states are counted down to −12 eV, or −17 for Cs 5p. A shell may have gaps between its marks, so its centre is a mean and needn't be a level. Weight in a distant band can pull a mark far out, and the centre too.", "In reality the 5f states of U are much changed by spin–orbit coupling and by correlation, which are left out, so their figures are only a rough guide.", "The shares of the highest filled and the lowest empty state are means over any states that are degenerate with them. Those within 0.3 eV can differ, since a flatter band nearby can outweigh that state.", "The rest of the states lies in shells that aren't named, such as most elements' outer s, or in no orbital, as between the atoms. Most metals' empty p shells aren't projected on, so their neighbours' counts and shares take in part of that weight.", "The empty d shell of Cs isn't projected on, so the other atoms' shares take in part of that weight.", "The d shell of U is wide enough to take in part of the neighbours' states, so its weight in the filled states can be too high.", "These states are calculated without spin–orbit coupling, which would split Cs 5p and W 5d.", "The remaining notes are on the crystal's structure and ground state.", "Where empty 5f levels set the gap, that in r²SCAN can be far narrower than a hybrid functional's, and we haven't tested it against measurement.", "With spin–orbit coupling a gap in r²SCAN is usually too narrow, so it needn't be nearer the real one than the gap without."], "caution": "The crystal's structure or ground state is in some doubt; see the notes after the results.", "values": {"filled_shells": {"Cs 5p": {"electrons_per_atom": 6.0, "centre_eV": -5.99, "lower_mark_eV": -6.2, "upper_mark_eV": -5.3}, "U 6d": {"electrons_per_atom": 1.7, "centre_eV": -3.15, "lower_mark_eV": -4.7, "upper_mark_eV": -1.9}, "U 5f": {"electrons_per_atom": 2.6, "centre_eV": -1.58, "lower_mark_eV": -3.3, "upper_mark_eV": -0.2}, "W 5d": {"electrons_per_atom": 3.1, "centre_eV": -3.9, "lower_mark_eV": -5.1, "upper_mark_eV": -2.4}, "O 2p": {"electrons_per_atom": 4.7, "centre_eV": -2.17, "lower_mark_eV": -4.4, "upper_mark_eV": -0.5}}, "shares_within_0.3_eV_of_the_valence_band_top_percent": {"O 2p": 75, "U 5f": 18, "the rest": 7}, "shares_within_0.3_eV_of_the_conduction_band_bottom_percent": {"U 5f": 94, "W 5d": 3, "O 2p": 2, "the rest": 1}, "shares_of_the_highest_filled_state_percent": {"O 2p": 80, "U 5f": 13, "the rest": 6}, "shares_of_the_lowest_empty_state_percent": {"U 5f": 80, "W 5d": 15, "O 2p": 4, "the rest": 1}}, "structure": {"cell": {"a": 7.773, "b": 9.614, "c": 10.308, "alpha": 90.79, "beta": 94.33, "gamma": 109}, "sites": [["Cs", "2i", 0.0831, 0.377, 0.3187], ["Cs", "2i", 0.0922, 0.876, 0.1433], ["U", "2i", 0.4904, 0.6864, 0.9281], ["U", "2i", 0.502, 0.8142, 0.5741], ["W", "2i", 0.355, 0.4009, 0.7042], ["W", "2i", 0.3643, 0.0309, 0.7856], ["O", "2i", 0.1322, 0.3972, 0.666], ["O", "2i", 0.1503, 0.9229, 0.8286], ["O", "2i", 0.246, 0.62, 0.9277], ["O", "2i", 0.2605, 0.7399, 0.5303], ["O", "2i", 0.2563, 0.1161, 0.3814], ["O", "2i", 0.2641, 0.2411, 0.0727], ["O", "2i", 0.2859, 0.1951, 0.7454], ["O", "2i", 0.4456, 0.0438, 0.6143], ["O", "2i", 0.4674, 0.8731, 0.7915], ["O", "2i", 0.4609, 0.4324, 0.8807], ["O", "2i", 0.4612, 0.3629, 0.5655], ["O", "2i", 0.4724, 0.6097, 0.7048], ["O", "2i", 0.4858, 0.8668, 0.0791]], "relaxed_in": "r²SCAN", "starting_structure": "a measured one from the Crystallography Open Database"}, "ground_state": {"method": "r²SCAN", "program": "our DFT code", "energy_above_hull_meV_per_atom": 0, "magnetic_order": "none"}, "notes_on_the_results": {"notes": ["The highest energy at which Cs 5p holds most of the states is −5.84 eV, and the next band begins 0.25 eV above that.", "The remaining notes are on the crystal's structure and ground state.", "The ground state's band edges weren't searched for again with spin–orbit coupling, so its gap with that may be too wide."]}, "run_times": {"this_property": ["Our DFT code, r²SCAN single point with density of states (38 atoms, 36 k-points, 288-point k-mesh for the density of states): 4.1 min on 16 vCPUs (AMD EPYC)."]}}